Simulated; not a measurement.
{"formula": "MgGe(BO3)2", "space_group": "R-3", "property": "electronic permittivity and Born charges", "method": {"name": "HSE06 perturbation theory, with the ions held, on the structure from r²SCAN", "program": "dft", "known_error": "In our tests of HSE06 on 19 crystals without moments, the electronic permittivity was typically 2% from the measured one, and at worst 35% too low."}, "notes": ["The indices and the reflectance, at normal incidence, hold well below the gap and above the vibrations, and the polarisability is by Clausius and Mossotti's relation. A single permittivity is a mean over directions, and the single index and the reflectance follow from the mean electronic permittivity. The principal indices are listed lowest first, and the birefringence is their spread.", "Tensors have x along a and y in the plane of a and b, and a Born tensor is that of the atom at its site's listed position, with a row for each direction of the field.", "The structure's stability wasn't tested in HSE06.", "The remaining notes are on the crystal's structure and ground state.", "The gap in r²SCAN is typically 20 to 30% too narrow, by our tests."], "structure": {"cell": {"a": 4.573, "c": 14.405}, "sites": [["Mg", "3a", 0, 0, 0], ["Ge", "3b", 0, 0, 0.5], ["B", "6c", 0, 0, 0.2418], ["O", "18f", 0.0219, 0.3112, 0.2441]], "relaxed_in": "r²SCAN", "starting_structure": "a calculated one, made by putting other elements into a structure from the Materials Project or the Crystallography Open Database and relaxing it with the learned potential PET-OMat"}, "values": {"electronic_permittivity": 3.09, "refractive_index": 1.76, "principal_refractive_indices": [1.677, 1.797, 1.797], "birefringence": 0.119, "reflectance_below_the_gap": 0.076, "electronic_polarisability_Å3_per_formula_unit": 8.52, "electronic_permittivity_tensor": [[3.23, 0, 0], [0, 3.23, 0], [0, 0, 2.81]], "born_charges_e": [{"site": "Mg", "mean": 2.3, "tensor": [[2.22, 0.02, 0], [-0.02, 2.22, 0], [0, 0, 2.48]]}, {"site": "Ge", "mean": 4.08, "tensor": [[4.34, -0.39, 0], [0.39, 4.34, 0], [0, 0, 3.56]]}, {"site": "B", "mean": 2.26, "tensor": [[2.85, 0.32, 0], [-0.32, 2.85, 0], [0, 0, 1.07]]}, {"site": "O", "mean": -1.82, "tensor": [[-1.62, 0.22, 0.18], [0.31, -2.47, 0.27], [0.14, 0.22, -1.36]]}]}, "ground_state": {"method": "r²SCAN", "program": "dft", "energy_above_hull_meV_per_atom": 0, "magnetic_order": "none"}, "run_times": {"this_property": ["HSE06 single point (10 atoms, 25 k-points): 7 s on 16 vCPUs (Intel Xeon).", "HSE06 DFPT permittivity and Born charges with their ground state (10 atoms, 25 k-points, further k-points of its own for the field's response): 21 s on 16 vCPUs (Intel Xeon).", "Together these used 7.5 vCPU-minutes."]}}